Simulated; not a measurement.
{"step": "Hf(NH2)F4* → Hf(HF)(NH)F3*", "face": "HfN(100)", "about": "Part of a network of reactions for the thermal atomic layer deposition of HfN on itself. The slab was cut from the crystal at rev-vdW-DF2's lattice (a = 4.529 Å), and is 6.9 Å thick, with its lowest 50% of atoms held and Hf and N outermost. In rev-vdW-DF2 it had the lowest surface energy of 6 endings with the film's own formula, of 6 low-index faces that aren't polar, each in its smallest cell. In rev-vdW-DF2's tests of this slab with Cl, CO and an adatom, a finer k-mesh than the energies' moved an energy of adsorption by up to 0.02 eV (1.1%), a wider cell (where the site was the same) by 0.01 eV (0.6%), and more held layers by 0.07 eV (3.0%), where the percentages are of those energies' mean size. Its low work function can bring the program's warning of density in the vacuum, but 7.5 Å more vacuum moved the energies of NH₃, NH₂ and Br by at most 0.001 eV (0.1% of their binding). Vibrations are taken on a rigid slab, so by the reduced mass the stretch of a bond to one of its N, other than H's, can be a quarter or more too low.", "method": "Plane-wave PAW DFT in our DFT code. rev-vdW-DF2 made the structures and vibrations, from starts that learned potentials proposed, and r²SCAN+rVV10, optB88-vdW and RPBE are single points on those structures. optB88-vdW is close kin to rev-vdW-DF2, so their agreement shows little, and RPBE has no dispersion, so it binds large fragments too weakly. A star marks what is adsorbed. Each fragment is alone in its cell on a clean face, where a film that grows is crowded and rough. Energies are electronic, with no zero-point energy unless they say so. The slab is Hf40N40, with its lowest 40 atoms held, in a cell of 1.03 nm² by 25 Å, with a dipole correction. Its k-mesh is 2×2 shifted for structures and 3×3 for energies, which are extrapolated from a Gaussian smearing of 0.2 eV. Each energy had a search for lower electronic states. rev-vdW-DF2's also tested for a magnet, and the other methods have spin only where it found one. Wavenumbers are with the slab held still, so by the reduced mass the stretch of a bond to one of its atoms is too low, by up to about half where that atom is much the lighter. Reactants and products are each at their lowest found, and apart, from runs that aren't among those timed here. Atoms count as bonded within 1.22 times the sum of their covalent radii plus 0.1 Å, and hollows of different stacking aren't told apart.", "search": "The learned potential PET-MAD began 18 scans and 40 guesses with the bonds half made, and refined the lowest, which it also tried at 24 other places. Another learned potential climbed from 32 copies of the lowest tops. DFT tried 1 of the lowest paths, and a lower one may exist. Moves between sites and conformers are taken to be faster than the step. One calculator jumped between all these structures, which is the likely cause of any warning on its trajectory's energy.", "known_errors": ["Against 15 barriers of small molecules on Ru, Rh, Ir and NiAl, derived from measurements (three are those of functionals that match molecular beams, one of them RPBE), the mean absolute error was 0.41 eV (46% of the mean size) in rev-vdW-DF2, 0.50 (55%) in r²SCAN+rVV10, 0.35 (39%) in optB88-vdW and 0.16 (18%) in RPBE. On average rev-vdW-DF2 put the 7 from the gas 0.56 eV (77%) too low, the 5 splittings on the surface 0.29 eV (31%) too low and the 3 recombinations 0.28 eV (22%) too high. In rev-vdW-DF2, 29 differences between them of over 0.2 eV (0.87 on average) were 58% off, and 86% had the right sign. So rev-vdW-DF2 missed our pass mark (0.2 eV and 25%, with differences under 50% off and 85% right in sign). RPBE met it. Trends between faces are barely tested. No measured case had a halogen, a precursor or a large ligand, or was on Mo or a silicide.", "In all 26 whole reactions that were checked against tabulated enthalpies (of metal halides, carbonyls and RuO₄), all four methods put the way from the gaseous precursor to the film too far uphill, by a mean 1.6 to 1.9 eV a molecule (47% to 57% of the mean size). Their spread doesn't show this error, and how it's shared among the steps is unknown.", "A random 162 steps were searched again on PET-MAD alone, about three times as hard and from another seed. In rev-vdW-DF2 its top was over 0.1 eV lower (about 14% of a typical barrier) in 24, and that much higher in 11. Only 10 of the lower ones were converged saddles that lead to the products, and those were at most 0.5 eV lower.", "As a test of the program alone, VASP made r²SCAN+rVV10 single points on the same structures for 1099 steps of smaller fragments without spin. Its barriers differed from our DFT code's by a mean 0.004 eV (0.6% of their mean size), and by at most 0.03."], "outcome": "The top is a saddle that was converged on DFT's forces, with a negative curvature along its mode. DFT relaxations from its two sides gave the structures before and after it. Those could stop at 0.05 eV/Å, so either may be a shelf and no true minimum.", "top_above_the_reactants_eV": {"rev-vdW-DF2": 2.46, "r²SCAN+rVV10": 2.57, "optB88-vdW": 2.5, "RPBE": 2.49, "range": "0.11 eV, 4% of their mean size (0.11 eV without RPBE)"}, "reaction_energy_eV": {"rev-vdW-DF2": 2.24, "r²SCAN+rVV10": 2.35, "optB88-vdW": 2.29, "RPBE": 2.31, "range": "0.11 eV, 5% of their mean size (0.11 eV without RPBE)", "signs": "agree"}, "rates": {"about": "By transition-state theory, at kT/h over the highest in free energy of the top and the two sides, with no tunnelling, diffusion or count of equivalent paths. Where two fragments meet, a constant is per site, and is to be multiplied by both coverages. The adsorbate's atoms vibrate harmonically on a rigid slab, with imaginary modes and those under 50 cm⁻¹ raised to that, which understates the entropy of what is loosely bound.", "°C": [200, 300, 400], "forward": {"rev-vdW-DF2_zero_point_change_to_the_top_eV": -0.09, "rev-vdW-DF2_prefactor_over_the_top_at_300_°C_per_s": "1.4e+13", "log10_rate_constant_per_s": {"rev-vdW-DF2": [-12.2, -7.7, -4.5], "r²SCAN+rVV10": [-13.3, -8.6, -5.3], "optB88-vdW": [-12.6, -8.0, -4.8], "RPBE": [-12.5, -7.9, -4.7], "range": [1.1, 0.9, 0.8], "range_without_RPBE": [1.1, 0.9, 0.8]}}, "backward": {"rev-vdW-DF2_zero_point_change_to_the_top_eV": -0.02, "rev-vdW-DF2_prefactor_over_the_top_at_300_°C_per_s": "1.3e+13", "log10_rate_constant_per_s": {"rev-vdW-DF2": [10.9, 11.3, 11.7], "r²SCAN+rVV10": [10.9, 11.4, 11.7], "optB88-vdW": [11.0, 11.4, 11.7], "RPBE": [11.3, 11.7, 12.0], "range": [0.4, 0.4, 0.3], "range_without_RPBE": [0.1, 0.1, 0.0]}}}, "in_rev-vdW-DF2": {"apart": {"Hf(NH2)F4*": "Hf to 4 Hf and 1 N; F to 1 Hf (×3); N to 1 Hf", "Hf(HF)(NH)F3*": "Hf to 4 Hf and 1 N; F to 1 Hf (×3); N to 1 Hf"}, "along_the_path": {"before": {"eV_against_the_top_on_the_structures_mesh": -2.45, "parting_N6–H7_Å": 1.03, "forming_F3–H7_Å": 3.34, "bonded": "Hf to 4 Hf and 1 N; F to 1 Hf (×3); N to 1 Hf"}, "top": {"eV_against_the_top_on_the_structures_mesh": 0.0, "parting_N6–H7_Å": 2.96, "forming_F3–H7_Å": 0.94, "bonded": "Hf to 4 Hf and 1 N; F to 1 Hf (×3); N to 1 Hf"}, "after": {"eV_against_the_top_on_the_structures_mesh": -0.09, "parting_N6–H7_Å": 3.35, "forming_F3–H7_Å": 0.97, "bonded": "Hf to 4 Hf and 1 N; F to 1 Hf (×3); N to 1 Hf"}}, "at_the_top": {"bonds_to_the_slab_Å": {"Hf1–N(s)": [2.07], "Hf1–Hf(s)": [3.07, 3.21, 3.23, 3.27], "F2–Hf(s)": [2.19], "F4–Hf(s)": [2.21], "F5–Hf(s)": [2.22], "N6–Hf(s)": [2.2]}, "own_bonds_Å": {"Hf1–F2": 2.17, "Hf1–F3": 2.41, "Hf1–F4": 2.11, "Hf1–F5": 2.08, "Hf1–N6": 1.97, "F3–H7": 0.94, "N6–H8": 1.02}, "bader_charge_e": -1.07, "bader_charges_e": {"Hf1": 2.4, "F2": -0.79, "F3": -0.71, "F4": -0.79, "F5": -0.78, "N6": -1.47, "H7": 0.72, "H8": 0.34}, "work_function_eV": {"clean": 2.87, "with_it": 2.74}, "d_band_centre_of_the_bonded_atoms_when_clean_eV": 1.44, "largest_move_of_a_slab_atom_Å": 0.21, "wavenumbers_cm-1": "185i 63 83 91 123 137 163 171 189 212 237 275 290 322 368 392 411 420 426 560 598 676 3445 3731", "structure_Å": "Hf1 0.00 0.00 2.13; F2 -0.96 -1.95 2.13; F3 0.52 -0.36 4.46; F4 1.80 -1.11 2.13; F5 -1.95 0.73 2.14; N6 0.89 1.75 2.23; H7 1.44 -0.16 4.42; H8 1.21 2.56 2.76; Hf(s) -2.14 0.96 -0.06; Hf(s) 1.03 2.01 0.05; Hf(s) 2.08 -1.15 -0.06; Hf(s) -1.08 -2.20 -0.04; N(s) -0.03 -0.09 0.06"}}, "run_times": ["a search for a fragment's poses with the learned potential PET-MAD (88 atoms): 423 s on 16 vCPUs (Intel Xeon).", "a search for a step's saddles with the learned potential PET-MAD (88 atoms): 962 s on 16 vCPUs (Intel Xeon).", "rev-vdW-DF2 search for a saddle and its ends in our DFT code, with the learned potential PET-MAD choosing the steps (88 atoms): 1,158 s on 16 vCPUs (Intel Xeon).", "rev-vdW-DF2 relaxation of a slab in our DFT code (80 atoms): 41 s on 16 vCPUs (AMD EPYC).", "rev-vdW-DF2 single point on a slab in our DFT code, with a search for lower electronic states, 3 runs (80 to 88 atoms): 50 to 641 s each on 16 vCPUs (AMD EPYC, Intel Xeon).", "r²SCAN+rVV10 single point on a slab in our DFT code, with a search for lower electronic states, 2 runs (80 to 88 atoms): 185 to 289 s each on 16 vCPUs (AMD EPYC).", "optB88-vdW single point on a slab in our DFT code, with a search for lower electronic states, 2 runs (80 to 88 atoms): 68 to 138 s each on 16 vCPUs (AMD EPYC, Intel Xeon).", "RPBE single point on a slab in our DFT code, with a search for lower electronic states, 2 runs (80 to 88 atoms): 60 to 66 s each on 16 vCPUs (AMD EPYC, Intel Xeon).", "searches for saddles and their ends with a learned potential, and not DFT (88 atoms): 48 s on one shared H100.", "rev-vdW-DF2 force constants of an adsorbate by finite differences in our DFT code, 2 runs (88 atoms): 374 to 427 s each on 16 vCPUs (AMD EPYC)."]}